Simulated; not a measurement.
{"title": "HF breaking the last Si–N back bond of (*NH)SiF₃, on α-cristobalite SiO₂(101) with 4.9 single silanols per nm²", "sort": "cleavage of the last back bond", "process": "chemical etching, by neutral molecules or atoms in a vacuum, with no ions, light or solvent", "equation": "(*NH)SiF₃ + HF(g) → *NH₂ + SiF₄(g)", "notation": "A star marks an atom that is bound to the rest of the solid, a dot a dangling bond, and (g) one molecule or atom in the gas.", "surface": "α-cristobalite SiO₂(101) with 4.9 single silanols per nm². In place of one OH, a further Si atom with F, F and F was bound to the surface through NH.", "molecules": ["HF, hydrogen fluoride"], "series": [{"series": "A molecule breaks one of a surface atom's bonds (the proton's relay: none; the surface: α-cristobalite SiO₂(101) with 4.9 single silanols per nm²; the site: 1; the bond: to *NH (a back bond); the atom's end groups: F₃; the atom's bonds to the solid: 1; the added atom: Si through NH)", "what_changes": "the etchant", "here": "HF"}, {"series": "A molecule breaks one of a surface atom's bonds (the etchant: HF; the surface: α-cristobalite SiO₂(101) with 4.9 single silanols per nm²; the site: 1; the bond: to *NH (a back bond); the atom's end groups: F₃; the atom's bonds to the solid: 1; the added atom: Si through NH)", "what_changes": "the proton's relay", "here": "none"}, {"series": "A molecule breaks one of a surface atom's bonds (the etchant: HF; the proton's relay: none; the surface: α-cristobalite SiO₂(101) with 4.9 single silanols per nm²; the site: 1; the bond: to *NH (a back bond); the atom's bonds to the solid: 1; the added atom: Si through NH)", "what_changes": "the atom's end groups", "here": "F₃"}], "method": {"slab": "The slab was cut from the bulk crystal, with two sheets of tetrahedra. Its lowest layers are held at the bulk's places, and their cut bonds are capped with H. Its top was annealed with the learned potential PET-MAD-S 1.6, and r²SCAN+rVV10 then chose among several forms. For this record DFT relaxed all but the 40 held atoms of the slab's 116 (Si₃₃NH₁₆O₆₃F₃), in a periodic cell of 12.86 by 12.86 Å at 99° (1.63 nm²) that is 25 Å high. The cell's sides and the held atoms' places were set beforehand, with our DFT code, another plane-wave PAW code.", "dft": "Plane-wave PAW DFT in VASP 6.6.1, with a cutoff of 500 eV, the Γ point alone, Gaussian smearing of 0.01 eV and a dipole correction. Each gas is one molecule in a box, at the same cutoff. The PAW datasets are VASP's F_GW_new, H_GW, N_GW_new, O_GW_new and Si, whose projectors are applied in real space on slabs. Structures were converged on r²SCAN+rVV10's own forces, to 0.03 eV/Å unless a doubt says otherwise, by our optimiser, in which a learned potential only chooses the next point. Each energy is then a single point from a fresh start, with its total moment held at a whole number. Where a closed shell on a slab had orbitals that polarise easily, or a narrow gap, a start with opposed moments was tried too, and a triplet if that won, if the gap was narrow or, in r²SCAN+rVV10, if one atom had filled and empty levels close together. A molecule with a small gap was tried at other total moments. Other methods began from r²SCAN+rVV10's moments, and on a slab kept an open shell's total. The lowest state is given, and that search can miss a lower one. The values in HSE06-D3(BJ), rev-vdW-DF2 and RPBE are such single points on r²SCAN+rVV10's structures, and not those methods' own minima or saddles. RPBE has no dispersion term, so can put a state that dispersion binds, as it does a large adsorbed molecule, far too high. Short launches in RPBE start each run, seed its spins, and print the charges of r²SCAN+rVV10's orbitals, which they then hold still. Their energies and forces, of which VASP can warn, aren't used. HSE06's exact exchange is on VASP's coarser grid (PRECFOCK = Fast), which by an estimate puts about 1% of such cases off by 0.02 to 0.05 eV, or over 10% of a small value.", "search": "Paths were searched with the potential PET-MAD (PET-MAD-S 1.6, learned from r²SCAN without spin), with D3(BJ) added. From 1 choice of reacting atoms it relaxed 177 poses with the bonds half made, tried to climb from 8 of them to saddles, and drove the bonds from 16 other starts, and found 20 paths, repeats included. 4 of the lowest paths were then tried in DFT. The record gives one that runs downhill from the gas if there is one, and otherwise the lowest, preferring those without side reactions. Each saddle has a negative curvature in DFT, and was followed down on both sides. A lower path, or another reaction altogether, may exist. Any barrier between the gas and the path's start wasn't searched for in DFT. Beside those counts, a second search from 22 new starts, with another learned potential, offered DFT one further path. The lowest product was also sought by a second search, from new starts. Adsorbed forms were then sought again, by 268 relaxations on PET-MAD, this time also keeping those in which a proton passes to a base. DFT relaxed none of the new forms. That further search for adsorbed forms also began on N and O atoms within 5.8 Å of the reacting atom, as it did in only a few like steps.", "clusters": "A value “on a cluster” is the slab's in HSE06-D3(BJ), plus the named method's less HSE06-D3(BJ)'s on H5F4NSi2, which is cut from each structure around the reacting atoms, with H on its 3 cut bonds. A gas is its own cluster. Those runs are PySCF's, all-electron and scalar-relativistic (X2C), with density fitting and no counterpoise correction. The functionals are in x2c-TZVPPall with added diffuse functions, and the VV10 and rVV10 terms are evaluated on densities that were converged without them. CCSD(T) is on restricted Hartree–Fock orbitals in x2c-TZVPPall, with a frozen core, and without the empty natural orbitals that MP2 and HSE06 hardly fill. MP2 adds those orbitals and the step to x2c-QZVPPall with diffuse functions, without extrapolating. Whatever the cluster leaves out, such as most of a molecule's binding by dispersion, stays the hybrid's. As a test of the cut, the change from r²SCAN+rVV10 to HSE06-D3(BJ) in the reaction energy differs by 0.00 eV between cluster and slab, or 1% of that value. In six steps of deposition, ωB97M-V's values on a cluster lay a mean 0.07 eV (6%) from its values on the whole slab in our DFT code, mostly binding more, and 0.19 eV (25%) for one adsorption.", "zero_point_terms": "They are harmonic, from the vibrations of 9 atoms at and around the reacting bonds, with all the others held. DFT's are from central differences of 0.03 Å, which soften the turning of an X–H, so that a free H₂'s or HF's reads up to about 200i cm⁻¹. "}, "known_errors": ["Where 17 saddles from the same search were set against experiments, mostly for small molecules on silicon and metals, r²SCAN+rVV10's energy from the gas was off by 0.38 eV on average (70% of their mean size), and too low in 16. Against seven measured activation energies of eliminations from silanes, halodisilanes and germanes in the gas, r²SCAN+rVV10 with zero-point terms was off by 0.18 eV on average (8%), and missed our mark on the changes between like reactions (0.28 eV off, or about 100% of their mean size). On those molecules ωB97M-V (7%) and CCSD(T) (5%) met our marks. The highest step of one atom's removal didn't predict the measured activation energies of eight whole etches of Si and SiO₂, and missed our mark. Three of those, all by halogens or their atoms, had a stage for which no path to a stable product was found, and the other five were off by 0.8 eV on average (about 80%). These checks, and any counts of repeated searches, are from calculations in our DFT code, another code. The quickest 26 of 28 steps that were searched afresh in both codes had the same sort of outcome, though in one a search found only a part of the path. Their r²SCAN+rVV10 barriers and other energies differed by a mean 0.018 eV (under 2%), and by at most 0.05 eV but for two reaction energies (0.13 and 0.28 eV), whose searches probably found different products. The other 2 weren't compared.", "In a random 44 steps with a whole barrier, a harder search from another seed moved that by a mean 0.04 eV (3%), and lowered no highest saddle by over 0.05 eV, but in two it found only a barrier 0.3 or 0.5 eV (5 or 48%) higher. Of eight with a partial or stray path, it lowered one by 1.05 eV (75% of those barriers' mean). Of 11 with no barrier, it gave a saddle in one. ", "Energies are electronic ones, extrapolated to no smearing, with no zero-point, thermal or entropy terms and no spin–orbit coupling. They hold for this slab and coverage, and the slab's size wasn't varied for this case.", "A lower adsorbed form may still lie nearby. "], "doubts": ["Some of these results are doubtful; see the notes after them."], "reacting_bonds": {"mechanism_searched": "The reacting Si atom gains F, and the N atom from which it parts gains H.", "site_and_mechanism": "directly", "bonds_to_form": ["Si112–F117", "N111–H118"], "bonds_to_break": ["F117–H118", "Si112–N111"]}, "outcome": "One saddle was found on the path.", "values": [{"quantity": "barrier, for a part of the step", "definition": "The energy of the saddle less that of the adsorbed complex. The path itself starts 0.37 eV above the latter, and no barrier between those two was calculated.", "eV": {"r²SCAN+rVV10": 0.88, "CCSD(T) on a cluster": 1.07, "HSE06-D3(BJ)": 0.93, "rev-vdW-DF2": 0.8, "RPBE": 0.8, "ωB97M-V on a cluster": 0.97}, "agreement": "The slab's 3 methods with dispersion span 0.13 eV, or 15% of r²SCAN+rVV10's value.", "zero_point_term_to_add_eV": {"r²SCAN+rVV10": -0.05}}, {"quantity": "saddle's energy from the gas, for a part of the step", "definition": "The energy of the saddle less that of the reactants apart. It's negative where the saddle lies below the gas's level.", "eV": {"r²SCAN+rVV10": 0.22, "CCSD(T) on a cluster": 0.52, "HSE06-D3(BJ)": 0.37, "rev-vdW-DF2": 0.23, "RPBE": 0.57, "ωB97M-V on a cluster": 0.4}, "agreement": "The slab's 3 methods with dispersion agree on the sign, and span 0.15 eV, or 68% of r²SCAN+rVV10's value. RPBE, without dispersion, has the same sign as r²SCAN+rVV10.", "zero_point_term_to_add_eV": {"r²SCAN+rVV10": 0.03}}, {"quantity": "reverse barrier, for a part of the step", "definition": "The energy of the saddle less that of intermediate 1. Each method takes its own largest such value, among the sound states that it calculated, so in CCSD(T) on a cluster and RPBE it's from the path's end to the saddle.", "eV": {"r²SCAN+rVV10": 1.08, "CCSD(T) on a cluster": 1.21, "HSE06-D3(BJ)": 1.07, "rev-vdW-DF2": 0.96, "RPBE": 1.01, "ωB97M-V on a cluster": 1.14}, "agreement": "The slab's 3 methods with dispersion span 0.12 eV, or 11% of r²SCAN+rVV10's value.", "zero_point_term_to_add_eV": {"r²SCAN+rVV10": -0.14}}, {"quantity": "adsorption energy", "definition": "The energy of the adsorbed complex less that of the reactants apart. It's negative where the gas binds, before it reacts. Only places near the reacting sites were searched.", "eV": {"r²SCAN+rVV10": -0.65, "CCSD(T) on a cluster": -0.55, "HSE06-D3(BJ)": -0.56, "rev-vdW-DF2": -0.57, "RPBE": -0.23, "ωB97M-V on a cluster": -0.57}, "agreement": "The slab's 3 methods with dispersion agree on the sign, and span 0.09 eV, or 14% of r²SCAN+rVV10's value. RPBE, without dispersion, has the same sign as r²SCAN+rVV10.", "zero_point_term_to_add_eV": {"r²SCAN+rVV10": 0.09}}, {"quantity": "reaction energy", "definition": "The energy of the products apart less that of the reactants apart. It's negative where the step releases energy. The surface after was relaxed from this path's end, and may not be in its lowest form.", "eV": {"r²SCAN+rVV10": -0.4, "CCSD(T) on a cluster": -0.38, "HSE06-D3(BJ)": -0.3, "rev-vdW-DF2": -0.38, "RPBE": -0.71, "ωB97M-V on a cluster": -0.34}, "agreement": "The slab's 3 methods with dispersion agree on the sign, and span 0.10 eV, or 25% of r²SCAN+rVV10's value. RPBE, without dispersion, has the same sign as r²SCAN+rVV10.", "zero_point_term_to_add_eV": {"r²SCAN+rVV10": 0.08}}, {"quantity": "reaction energy to the lowest product found", "definition": "The same equation's energy, to the lowest product of a separate search over sites and conformers, which a learned potential proposed and DFT relaxed. No path to that product was calculated. This case's series take this value. Its route or site: directly. In it N111 is bonded to H118, H116 and Si81; H118 is bonded to N111.", "eV": {"r²SCAN+rVV10": -0.55, "HSE06-D3(BJ)": -0.44, "rev-vdW-DF2": -0.54, "RPBE": -0.76}, "agreement": "The slab's 3 methods with dispersion agree on the sign, and span 0.11 eV, or 20% of r²SCAN+rVV10's value. RPBE, without dispersion, has the same sign as r²SCAN+rVV10."}, {"quantity": "reaction energy before anything leaves", "definition": "The energy of the path's end less that of the reactants apart.", "eV": {"r²SCAN+rVV10": -0.78, "CCSD(T) on a cluster": -0.68, "HSE06-D3(BJ)": -0.63, "rev-vdW-DF2": -0.61, "RPBE": -0.44, "ωB97M-V on a cluster": -0.7}, "agreement": "The slab's 3 methods with dispersion agree on the sign, and span 0.17 eV, or 22% of r²SCAN+rVV10's value. RPBE, without dispersion, has the same sign as r²SCAN+rVV10.", "zero_point_term_to_add_eV": {"r²SCAN+rVV10": 0.12}}, {"quantity": "desorption energy of what leaves", "definition": "The energy of the products apart less that of the path's end. It includes the surface's relaxation afterwards, and no barrier to it was searched for.", "eV": {"r²SCAN+rVV10": 0.38, "CCSD(T) on a cluster": 0.31, "HSE06-D3(BJ)": 0.33, "rev-vdW-DF2": 0.23, "RPBE": -0.27, "ωB97M-V on a cluster": 0.35}, "agreement": "The slab's 3 methods with dispersion agree on the sign, and span 0.15 eV, or 39% of r²SCAN+rVV10's value. RPBE, without dispersion, has the opposite sign to r²SCAN+rVV10.", "zero_point_term_to_add_eV": {"r²SCAN+rVV10": -0.04}}], "notes": ["The search met a form of the surface 0.12 eV below the one that it began from, and energies count from the lower. A state that doesn't share that form may be too high by about as much.", "Where two minima follow each other on the path, the saddle between them wasn't located. They can differ in conformation or in bonding.", "No rate is given, since the barrier or the vibrations that were calculated don't support one."], "states": {"about": "All of these are r²SCAN+rVV10's, unless a key names another method. An atom's number is its place in the cell, and a bonded neighbour is any atom within about 1.3 times the sum of the covalent radii, which at a saddle can be a mere contact. Energies count from the surface before the step, with any arriving gas far away. An imaginary wavenumber is from DFT's curvature along a direction that the optimiser's model gave, so its size is roughly a lower limit. Stiff vibrations are the harmonic ones above 1300 cm⁻¹, of the atoms around the reacting bonds alone. A slab's gap and edges are those of the whole thin slab at its k-points, surface states and underside included, so they aren't the material's own. Where a molecule has no bound empty level, its LUMO is a state of its box. The dipole is the whole cell's, and is positive where its positive end is on top. Bader's charges are from VASP's smooth valence density, in basins that critic2 found, and in tests lay up to 0.23 e from those of our DFT code (about 6% of Si's, and 10% of H's). ", "in_order": [{"state": "the surface before the step", "is": "a minimum", "lengths_Å": {"Si112–N111": 1.67}, "stiff_vibrations_per_cm": [3447], "bonded_neighbours_Å": {"N111": "H116 1.02, Si112 1.67, Si81 1.71", "Si112": "F114 1.57, F113 1.58, F115 1.58, N111 1.67"}, "bader_charges_e": {"N111": -2.02, "Si112": 3.24}, "gap_eV": {"r²SCAN+rVV10": 6.27, "HSE06-D3(BJ)": 7.24}, "band_edges_from_the_vacuum_eV": {"r²SCAN+rVV10": {"highest_filled": -7.88, "lowest_empty": -1.61}, "HSE06-D3(BJ)": {"highest_filled": -8.71, "lowest_empty": -1.46}}, "dipole_e_Å": -0.12, "angles_deg": {"Si112–N111–Si81": 131}}, {"state": "the arriving gas", "is": "a molecule of HF", "lengths_Å": {"F117–H118": 0.92}, "stiff_vibrations_per_cm": [4055], "bonded_neighbours_Å": {"F117": "H118 0.92", "H118": "F117 0.92"}, "bader_charges_e": {"F117": -0.77, "H118": 0.77}, "homo_lumo_gap_eV": {"r²SCAN+rVV10": 9.72, "HSE06-D3(BJ)": 10.73}}, {"state": "the adsorbed complex", "is": "a minimum off the path, the lowest that was found with the gas whole, which may lie at another site", "energy_eV": -0.65, "lengths_Å": {"F117–H118": 0.97, "H118–O97": 1.57, "F117–H102": 1.92}, "stiff_vibrations_per_cm": [3103, 3472], "bonded_neighbours_Å": {"O97": "H101 0.97, Si73 1.65", "H102": "O98 0.97", "F117": "H118 0.97", "H118": "F117 0.97"}, "bader_charges_e": {"O97": -1.48, "H102": 0.67, "F117": -0.82, "H118": 0.79, "sum over the atoms from the gas": -0.04}, "gap_eV": {"r²SCAN+rVV10": 6.21, "HSE06-D3(BJ)": 7.21}, "dipole_e_Å": -0.34}, {"state": "the path's start", "is": "a minimum", "energy_eV": -0.28, "lengths_Å": {"Si112–F117": 3.17, "N111–H118": 1.83, "F117–H118": 0.95, "Si112–N111": 1.71}}, {"state": "the saddle", "is": "a saddle", "energy_eV": 0.22, "lengths_Å": {"Si112–F117": 2.28, "N111–H118": 1.19, "F117–H118": 1.26, "Si112–N111": 1.78}, "angles_deg": {"H118–F117–Si112": 65, "N111–Si112–F117": 68, "F117–H118–N111": 140, "Si112–N111–H118": 87}, "imaginary_wavenumber_per_cm": 572, "stiff_vibrations_per_cm": [1477, 1816, 3425], "bonded_neighbours_Å": {"N111": "H116 1.02, H118 1.19, Si81 1.78, Si112 1.78", "Si112": "F113 1.56, F115 1.57, F114 1.58, F117 2.28, N111 1.78", "F117": "H118 1.26, Si112 2.28", "H118": "N111 1.19, F117 1.26"}, "bader_charges_e": {"N111": -1.86, "Si112": 3.24, "F117": -0.77, "H118": 0.62}, "gap_eV": {"r²SCAN+rVV10": 6.41, "HSE06-D3(BJ)": 7.52}, "dipole_e_Å": -0.32}, {"state": "intermediate 1", "is": "a minimum", "energy_eV": -0.85, "lengths_Å": {"Si112–F117": 1.65, "N111–H118": 1.02, "F117–H118": 2.25, "Si112–N111": 1.95}, "stiff_vibrations_per_cm": [1589, 3370, 3457], "bonded_neighbours_Å": {"N111": "H116 1.02, H118 1.02, Si81 1.79, Si112 1.95", "Si112": "F113 1.58, F115 1.63, F114 1.63, F117 1.65, N111 1.95", "F117": "Si112 1.65", "H118": "N111 1.02"}, "bader_charges_e": {"N111": -1.73, "Si112": 3.27, "F117": -0.84, "H118": 0.53}, "gap_eV": {"r²SCAN+rVV10": 6.57, "HSE06-D3(BJ)": 7.68}, "dipole_e_Å": -0.42}, {"state": "the path's end", "is": "a minimum", "energy_eV": -0.78, "lengths_Å": {"Si112–F117": 1.57, "N111–H118": 1.01, "F117–H118": 2.75, "Si112–N111": 2.89}, "stiff_vibrations_per_cm": [1586, 3496, 3576], "bonded_neighbours_Å": {"N111": "H116 1.01, H118 1.01, Si81 1.71", "Si112": "F114 1.56, F113 1.56, F117 1.57, F115 1.58", "F117": "Si112 1.57", "H118": "N111 1.01"}, "bader_charges_e": {"N111": -1.67, "Si112": 3.29, "F117": -0.84, "H118": 0.48}, "gap_eV": {"r²SCAN+rVV10": 5.9, "HSE06-D3(BJ)": 6.83}, "dipole_e_Å": 0.06}, {"state": "the surface after the step", "is": "a minimum", "lengths_Å": {"N111–H118": 1.01}, "stiff_vibrations_per_cm": [1570, 3525, 3618], "bonded_neighbours_Å": {"N111": "H116 1.01, H118 1.01, Si81 1.69", "H118": "N111 1.01"}, "bader_charges_e": {"N111": -1.68, "H118": 0.49}, "gap_eV": {"r²SCAN+rVV10": 5.28, "HSE06-D3(BJ)": 6.18}, "band_edges_from_the_vacuum_eV": {"r²SCAN+rVV10": {"highest_filled": -6.72, "lowest_empty": -1.44}, "HSE06-D3(BJ)": {"highest_filled": -7.52, "lowest_empty": -1.34}}, "dipole_e_Å": 0.11}, {"state": "the leaving gas", "is": "a molecule of SiF₄", "lengths_Å": {"Si112–F117": 1.56}, "bonded_neighbours_Å": {"Si112": "F113 1.56, F115 1.56, F114 1.56, F117 1.56", "F117": "Si112 1.56"}, "bader_charges_e": {"Si112": 3.3, "F117": -0.82}, "homo_lumo_gap_eV": {"r²SCAN+rVV10": 10.52, "HSE06-D3(BJ)": 11.53}}]}, "structures": {"about": "Positions in Å of the reacting groups and the atoms that hold them, with the vacuum along +z. The minima and saddles are r²SCAN+rVV10's. The slab is periodic in its plane, so two bonded atoms may be printed a cell apart.", "the path's start": "Si81 5.08 12.28 12.76; N111 4.90 11.69 14.39; Si112 4.41 12.76 15.63; F113 4.80 12.17 17.02; F114 5.03 14.19 15.49; F115 2.84 12.97 15.58; H116 5.71 11.14 14.67; F117 3.02 9.93 15.29; H118 3.72 10.34 14.80", "the saddle": "Si81 5.09 12.30 12.70; N111 4.97 11.58 14.33; Si112 4.41 12.51 15.74; F113 4.64 11.79 17.11; F114 5.40 13.74 15.77; F115 3.01 13.21 15.53; H116 5.85 11.10 14.54; F117 3.12 10.67 15.36; H118 4.08 10.82 14.55", "the path's end": "Si81 5.12 12.27 12.81; N111 5.03 11.67 14.41; Si112 3.71 13.70 15.99; F113 4.78 13.15 16.98; F114 4.36 14.48 14.80; F115 2.87 14.78 16.77; H116 5.92 11.56 14.87; F117 2.67 12.59 15.60; H118 4.49 10.82 14.55"}, "notes_on_the_results": {"doubts": ["Si112–N111 parted between intermediate 1 and the path's end, where no saddle was located, so the saddles given are those of other parts of the step."]}, "run_times": ["relaxations with the learned potential PET-MAD and D3(BJ) (116 atoms): 132 s on 8 vCPUs (AMD EPYC).", "search for the step's paths with the learned potential PET-MAD and D3(BJ) (118 atoms): 4,254 s on 16 vCPUs (AMD EPYC).", "starts for a second search with the learned potential PET-MAD and D3(BJ) (118 atoms): 521 s on 8 vCPUs (AMD EPYC).", "searches for saddles and their ends with a learned potential, and not DFT (118 atoms): 75 s on one shared H100.", "single points on a second search's paths with the learned potential PET-MAD and D3(BJ) (118 atoms): 228 s on 4 vCPUs (AMD EPYC).", "search for the lowest product with the learned potential PET-MAD and D3(BJ) (118 atoms): 682 s on 16 vCPUs (AMD EPYC).", "first guesses at the step's saddles with the learned potential PET-MAD and D3(BJ) (118 atoms): 569 s on 16 vCPUs (AMD EPYC).", "relaxations with a learned potential, and not DFT (113 atoms): 27 s on one shared H100.", "checks of the proposed structures with the learned potential PET-MAD and D3(BJ) (118 atoms): 50 s on 8 vCPUs (AMD EPYC).", "search for adsorbed complexes with the learned potential PET-MAD and D3(BJ), 2 runs (118 atoms): 523 to 627 s each on 16 vCPUs (Intel Xeon).", "single points of a molecule or a capped cluster in HSE06-D3(BJ), ωB97M-V, r²SCAN+rVV10, in a triple-zeta basis, in PySCF, 8 runs (2 to 12 atoms): 10 to 62 s each on 8 vCPUs (AMD EPYC).", "CCSD(T) of a molecule or a capped cluster in a triple-zeta basis, with MP2 in a quadruple-zeta one, in PySCF, 4 runs (2 to 10 atoms): 10 to 89 s each on 8 vCPUs (AMD EPYC).", "CCSD(T) of a molecule or a capped cluster in a triple-zeta basis, with MP2 in a quadruple-zeta one, in PySCF, 4 runs (12 atoms): 153 to 195 s each on 16 vCPUs (AMD EPYC)."]}